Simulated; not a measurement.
{"formula": "MnCo4Ni8", "space_group": "C2/m", "property": "magnetocrystalline anisotropy and orbital moments", "method": {"name": "r²SCAN with spin–orbit coupling, in the projected form, by second variation, summed by tetrahedra, without the spins' canting", "program": "dft", "known_error": "On 20 ferromagnetic metals in our tests, given their measured structures and orders, it had the measured easy direction for 16 and the anisotropy constant within a factor of two for 10, but another order can reverse its sign. r²SCAN has no unique form for spins that can tilt. On 60 random magnets with small cells, in the DFT code but with smearing, older PAW data and coarser k-meshes, the spin–orbit part in its multicollinear form, which we trust less, differed from the projected form's by a median of 21%, and had the other sign for 6."}, "notes": ["The anisotropy field is 2K/M, the magnetic hardness is √(K/μ₀M²), and the bound on the energy product is for a coercivity as large as that field.", "The anisotropy is for 0 K, and includes the dipolar energy. We haven't tested the orbital moments against measurements.", "An element's sites are numbered as they come in the structure.", "The remaining notes are on the crystal's structure and ground state.", "r²SCAN puts the magnetic metals Cr, Fe and Co too low in energy beside many of their compounds, so one that has been made can seem unstable, most of all where that element is among its competing phases.", "r²SCAN can give a metal moments that are too large, or that the real one lacks, and can choose the wrong order."], "structure": {"cell": {"a": 7.859, "b": 3.469, "c": 10.322, "beta": 93.95}, "sites": [["Mn", "2a", 0, 0, 0], ["Co", "4i", 0.1568, 0, 0.5376], ["Co", "4i", 0.3793, 0, 0.8402], ["Ni", "4i", 0.0771, 0, 0.7666], ["Ni", "4i", 0.231, 0, 0.3101], ["Ni", "4i", 0.3072, 0, 0.0807], ["Ni", "4i", 0.4617, 0, 0.6136]], "relaxed_in": "r²SCAN", "starting_structure": "a calculated one from the Alexandria database"}, "values": {"anisotropy_constant_MJ_per_m3": 0.46, "anisotropy_energy_meV_per_magnetic_atom": 0.031, "easy_axis": "[301]", "hard_axis": "b", "direction_is_clear_of_the_k_point_error": true, "anisotropy_field_T": 0.84, "magnetic_hardness_parameter": 0.56, "bound_on_the_energy_product_kJ_per_m3": 369, "spin_magnetisation_T": 1.36, "orbital_moments_μB": {"spins along [301]": {"Mn": 0.015, "Co1": 0.083, "Co2": 0.082, "Ni1": 0.047, "Ni2": 0.056, "Ni3": 0.04, "Ni4": 0.047}, "spins along [1 0 −2]": {"Mn": 0.012, "Co1": 0.08, "Co2": 0.079, "Ni1": 0.042, "Ni2": 0.05, "Ni3": 0.042, "Ni4": 0.052}}}, "ground_state": {"method": "r²SCAN", "program": "dft", "energy_above_hull_meV_per_atom": 54, "magnetic_order": "ferromagnetic"}, "notes_on_the_results": {"notes": ["Spin–orbit coupling is added to the collinear state by second variation. In r²SCAN the spin moments within atomic spheres are Mn 3.43, Co1 2.01, Co2 1.94, Ni1 0.75, Ni2 0.79, Ni3 0.76, Ni4 0.76 μB. The magnetic atoms are taken to be those of Mn, Co1, Co2, Ni1, Ni2, Ni3 and Ni4.", "The easiest direction is [301]. Spins along [1 0 −2] cost 0.0308 meV per magnetic atom more, and along b, the hardest, 0.0564. The barrier between the first two is K = 0.46 MJ/m³, to within about 0.05 from the k-points and how they are summed.", "In meV per magnetic atom, the energy along [1 0 −2] less that along [301] is made of +0.0217 from spin–orbit coupling in second variation with smearing, +0.0067 from removing the smearing and +0.0023 from the dipolar fields between the atoms (without a sample's shape). Half the change in each element's spin–orbit energy is Mn +0.0018, Co +0.0026, Ni +0.0171. That splits what two elements cause together equally between them, and would add up to the first part if second order were exact.", "Orbital moments are means over a site's atoms, projected on orthogonalised (Löwdin) atomic orbitals, in second variation, and positive where parallel to the atom's spin.", "The dipolar part is summed over the spin density of the run without spin–orbit coupling. It leaves out each atom's field on itself, taking an atom to be all the points that lie nearest to it.", "In its projected form, r²SCAN sees the spin density only along the direction that is being tested, so a tilt of the spins away from that direction has no exchange field. Symmetry lets the spins cant when they lie along some of these directions. The projected form leaves out the energy of that canting, which can exceed the whole anisotropy, and reverse its sign.", "The finest k-mesh has 2,304 points. The directions' energies are summed on it by tetrahedra, which have no smearing but converge more slowly with the k-mesh. The density, the spin and orbital moments and the elements' shares have a Gaussian smearing of 0.1 eV. The PAW data and the cutoff, of 561 eV, are the defaults of the DFT code."]}, "run_times": {"this_property": ["r²SCAN single point (13 atoms, 288 k-points, spin-polarised): 45 s on 8 vCPUs (Intel Xeon).", "NumPy and SciPy, dipolar sum over the spin density: 6 s on 8 vCPUs (Intel Xeon).", "r²SCAN single point with force-theorem magnetic anisotropy, continued from the converged state (13 atoms, 288 k-points, 2,304-point k-mesh for the non-self-consistent bands, spin-polarised): 9.1 min on 8 vCPUs (Intel Xeon).", "Together these used 79 vCPU-minutes."]}}